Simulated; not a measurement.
{"formula": "NaCaSb", "space_group": "P-62m", "property": "relaxed structure and formation energy", "method": {"name": "r²SCAN+rVV10", "program": "dft"}, "notes": ["A learned potential took the relaxation's first steps, and DFT finished it. No distortion of lower symmetry was looked for, except any that an order of spins or orbitals brings, so the crystal may be unstable against one.", "The values with spin–orbit coupling rest on a further run, with no atom moved. All the others leave it out.", "The hull is built from a list of measured and predicted phases of these elements, in the same method. Most of those were relaxed by a learned potential and then loosely by DFT, which in a few left the potential's cell as it was.", "A label such as Sb1 counts that element's sites, in the structure's order.", "The formation energy is relative to bcc Na, fcc Ca and rhombohedral Sb.", "The gap in r²SCAN+rVV10 is typically 20 to 30% too narrow, by our tests.", "With spin–orbit coupling a gap in r²SCAN+rVV10 is usually too narrow, so it needn't be nearer the real one than the gap without."], "values": {"formation_energy_eV_per_atom": -0.956, "energy_above_hull_meV_per_atom": 0, "cohesive_energy_eV_per_atom": 3.0, "band_gap_eV": 1.31, "gap_is_direct": true, "least_direct_gap_eV": 1.31, "density_g_per_cm3": 3.59, "volume_Å3_per_atom": 28.51, "magnetic_order": "none", "formation_energy_with_spin_orbit_eV_per_atom": -0.956, "band_gap_with_spin_orbit_eV": 1.21, "least_direct_gap_with_spin_orbit_eV": 1.21, "dimensions_of_bonding": 3, "is_polar": false, "nearest_neighbours_Å": {"Na–Sb": 3.04, "Ca–Sb": 3.31}, "neighbours": {"Na": "4 Sb (2 at 3.04 and 2 at 3.08 Å), 2 Na at 3.35 Å and 6 Ca (2 at 3.58 and 4 at 3.71 Å)", "Ca": "5 Sb (1 at 3.31 and 4 at 3.35 Å) and 6 Na (2 at 3.58 and 4 at 3.71 Å)", "Sb1": "6 Na at 3.04 Å and 3 Ca at 3.31 Å", "Sb2": "3 Na at 3.08 Å and 6 Ca at 3.35 Å"}, "lowest_mixture_of_other_formulas": [{"formula": "Na3Sb", "space_group": "P6_3/mmc", "share_of_atoms": 0.444, "formation_energy_eV_per_atom": -0.56, "structure_is_from": "the Materials Project"}, {"formula": "Ca16Sb11", "space_group": "P-42_1m", "share_of_atoms": 0.429, "formation_energy_eV_per_atom": -1.224, "structure_is_from": "Alexandria"}, {"formula": "Ca5Sb3", "space_group": "Pnma", "share_of_atoms": 0.127, "formation_energy_eV_per_atom": -1.196, "structure_is_from": "the Materials Project"}], "energy_above_that_mixture_meV_per_atom": -30}, "structure": {"cell": {"a": 7.962, "c": 4.675}, "sites": [["Na", "3f", 0.2433, 0, 0], ["Ca", "3g", 0.5844, 0, 0.5], ["Sb", "1b", 0, 0, 0.5], ["Sb", "2c", "1/3", "2/3", 0]], "relaxed_in": "r²SCAN+rVV10", "before_relaxation": {"source": "a calculated one from the Open Quantum Materials Database", "space_group": "P-62m", "cell": {"a": 7.992, "c": 4.69}, "sites": [["Na", "3f", 0.2422, 0, 0], ["Ca", "3g", 0.5825, 0, 0.5], ["Sb", "1b", 0, 0, 0.5], ["Sb", "2c", "1/3", "2/3", 0]]}}, "notes_on_the_results": {"notes": ["Another structure of this formula, one built by analogy with a form of LiCaSb, in space group Pnma, lies 2 meV per atom below the crystal, which counts as a tie, and has nearly the same volume.", "No moments survive from a start with parallel spins.", "The band gap is direct, at Γ."], "on_the_method": {"known_error": "On compounds with a large volume per atom in our tests, it missed measured formation enthalpies by 0.06 eV per atom and volumes by 1.7% on average. Its competing phases and elements may have used any of our builds. Put on one zero, their energies agreed within 0.13 meV per atom in nine of ten, but about one magnetic run in fifty ended in another state."}}, "run_times": {"relaxation_and_ground_state": ["The learned potential PET-MAD, first guess at the structure, which DFT may not use (9 atoms): 14 s on 4 vCPUs (AMD EPYC).", "r²SCAN+rVV10 single point, 3 runs (9 atoms): from 7 s (45 k-points) to 11 s (200 k-points) on 4 vCPUs (AMD EPYC), summing to 28 s.", "r²SCAN+rVV10 relaxation (9 atoms, 45 k-points, 4 steps): 10 s on 4 vCPUs (Intel Xeon).", "r²SCAN+rVV10 single point with band energies, 2 runs (9 atoms, 45 k-points): 8 s (bands at 6 k-points) and 16 s (bands at 52 k-points) on 4 vCPUs (AMD EPYC).", "r²SCAN+rVV10+SOC single point with band energies, 2 runs (9 atoms, 45 k-points): 10 s (with a search for the band edges over many further k-points) and 12 s (bands at 8 k-points) on 16 vCPUs (AMD EPYC).", "Together these used 11 vCPU-minutes."]}}